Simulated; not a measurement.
{"formula": "VBO3", "space_group": "R-3c", "property": "each d shell's own U and V, and the gap and moments with them", "method": {"name": "linear response for U and V in r²SCAN, starting from the crystal as relaxed in r²SCAN+U (U = 1 eV on V)", "program": "dft", "settings": {"element": "V"}, "run_in": "r²SCAN+U+V", "as_run": ["The DFT code calculated U and V by linear response in r²SCAN, from small finite shifts of the levels, in the ground state's magnetic order and with no atom moved, and repeated that until they were self-consistent."], "by_quantity": ["band gap, spin moment of V: r²SCAN with its own U and V"], "in_general": "U, the repulsion within a d shell, and V, that with the ligands' p shells, come from their occupations' response to shifted levels, self-consistently in r²SCAN, on the ground state's structure and magnetic order. A U belongs to its functional and orbitals, here the 2+ ions'. Gaps missed measured ones by 0.4 eV on average in chlorides, bromides and chalcogenides, and 1 in oxides. MnF₂'s is over 3 eV too narrow. The DFT code calculates the states, their responses and each U and V. Our own scripts take means, gaps and orbitals' shares from its outputs, and the middle of any V that it gives only as a range.", "caveats": ["U and V are calculated, but the orbitals on which they act were chosen here partly for giving gaps nearer to some measured ones, perhaps including this crystal's."]}, "notes": ["The DFT code calculated U and V by linear response in r²SCAN, from small finite shifts of the levels, in the ground state's magnetic order and with no atom moved, and repeated that until they were self-consistent."], "structure": {"cell": {"a": 4.628, "c": 14.55}, "sites": [["V", "6b", 0, 0, 0], ["B", "6a", 0, 0, 0.25], ["O", "18e", 0.2976, 0, 0.25]], "relaxed_in": "r²SCAN+U (U = 1 eV on V)", "starting_structure": "a measured one from the Crystallography Open Database"}, "values": {"mean_U_by_linear_response_in_r²SCAN_in_eV": 5.73, "mean_V_to_the_ligands_by_linear_response_in_r²SCAN_in_eV": 1.01, "band_gap_by_r²SCAN+U+V_in_eV": 4.01, "band_gap_by_r²SCAN+U_with_its_own_U_and_no_V_in_eV": 3.81, "largest_moment_of_an_atom_by_r²SCAN+U+V_in_μB": 1.62}, "notes_on_the_results": {"notes": ["U: V 5.73 eV. V: V–O 1.01 eV at 2.03 Å.", "Raising the d levels of one V atom drives electrons out of its shell at 0.164 per eV with the potential held, and at 0.0891 once the other electrons have responded. U is roughly the difference of those two rates' reciprocals.", "Occupations of the natural d orbitals, out of 1: V, 2.95 electrons, majority 1.00 × 2, 0.20 × 2, 0.09 and minority 0.17 × 2, 0.06, 0.03 × 2.", "Band gap: U and V give 4.01 eV, the same U alone gives 3.81 eV, and plain r²SCAN gives 0.37 eV.", "Moments within atomic spheres, with U and V, with the same U alone and with neither, in turn: V 1.62, 1.63 and 1.60 μB.", "Within 0.3 eV of the k-mesh's band edges, the valence band is 75% O p and 23% V d, and the conduction band 93% V d and 4% O p. Here d is counted on the 2+ ions' orbitals. So large a U sinks the filled d levels too far: the top came out mostly O p even in oxides whose real top is a 3d shell's, such as LiCoO₂, so this can't show whether the real top is d or p.", "The valence band's top has the majority spin, by 0.43 eV, and the conduction band's bottom has the majority spin, by 1.55 eV."]}, "run_times": {"this_calculation": ["r²SCAN+U+V self-consistent Hubbard parameters by finite-difference linear response in the cell and a supercell, with ground states and bands (80 atoms, 2×2×2 k-mesh, spin-polarised): 10 min on 32 vCPUs (Intel Xeon)."]}}